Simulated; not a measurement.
{"formula": "YCuAuGe2", "space_group": "I-4m2", "property": "orbital make-up of the electronic states", "method": {"name": "r²SCAN, with Löwdin's projections of the states", "program": "our DFT code", "known_error": "In our tests on 61 crystals, our DFT code and VASP agreed within 0.05 eV on a centre and 1 point on a share nine times in ten, but another choice of orbitals often changes a share by 10 to 60% of itself, and typically moves a centre by 0.1 eV, or by 0.3 for an early metal's d and 0.7 for a metal's p."}, "notes": ["Our DFT code projects the states on free atoms' orbitals, made orthogonal by Löwdin's method, and our own script averages over energy, so counts and shares are approximate.", "A shell's centre is the mean energy of the middle 80% of its filled states, over all its element's atoms, and its marks are the means around their 10% and 90% points. Its count includes its share of the bonds, so a formally empty shell has one too.", "Energies are from the Fermi level, and states are counted down to −12 eV, or −17 for Y 4d, Ge 4s and Ge 4p. A shell may have gaps between its marks, so its centre is a mean and needn't be a level. Weight in a distant band can pull a mark far out, and the centre too.", "Densities of states are of both spins, and are converged to about 5%, except beside narrow peaks and in dips. Those at the Fermi level are averaged over about 0.1 eV, so beside a steep edge they take in its tail.", "The rest of the states lies in shells that aren't named, such as most elements' outer s, or in no orbital, as between the atoms. Most metals' empty p shells aren't projected on, so their neighbours' counts and shares take in part of that weight.", "The d shell of Y is wide enough to take in part of the neighbours' states, so its weight in the filled states and at the Fermi level can be too high.", "These states are calculated without spin–orbit coupling, which would split Au 5d."], "structure": {"cell": {"a": 4.145, "c": 10.59}, "sites": [["Y", "2a", 0, 0, 0], ["Cu", "2c", 0, 0.5, 0.25], ["Au", "2d", 0, 0.5, 0.75], ["Ge", "4e", 0, 0, 0.3862]], "relaxed_in": "r²SCAN", "starting_structure": "a calculated one from the Alexandria database"}, "values": {"filled_shells": {"Y 4d": {"electrons_per_atom": 2.1, "centre_eV": -2.87, "lower_mark_eV": -8.6, "upper_mark_eV": -0.5}, "Cu 3d": {"electrons_per_atom": 9.7, "centre_eV": -3.37, "lower_mark_eV": -4.2, "upper_mark_eV": -2.2}, "Au 5d": {"electrons_per_atom": 9.6, "centre_eV": -5.82, "lower_mark_eV": -7.0, "upper_mark_eV": -3.5}, "Ge 4s": {"electrons_per_atom": 1.4, "centre_eV": -9.64, "lower_mark_eV": -11.7, "upper_mark_eV": -3.2}, "Ge 4p": {"electrons_per_atom": 3.2, "centre_eV": -3.96, "lower_mark_eV": -7.5, "upper_mark_eV": -1.1}}, "states_at_the_fermi_level_per_eV_per_atom": 0.2, "mean_states_per_eV_per_atom_in_ranges_from_the_fermi_level": {"−1.5 to 0 eV": 0.35, "−0.3 to 0 eV": 0.24, "0 to 0.3 eV": 0.19, "0 to 1.5 eV": 0.3}, "shares_at_the_fermi_level_percent": {"Y 4d": 37, "Ge 4p": 36, "Cu 3d": 7, "Au 5d": 6, "Ge 4s": 4, "the rest": 9}, "states_at_the_fermi_level_per_eV_per_atom_of_its_element": {"Y 4d": 0.36, "Cu 3d": 0.071, "Au 5d": 0.063, "Ge 4s": 0.022, "Ge 4p": 0.18}}, "ground_state": {"method": "r²SCAN", "program": "our DFT code", "energy_above_hull_meV_per_atom": 50, "magnetic_order": "none"}, "notes_on_the_results": {"notes": ["Within 1.5 eV of the Fermi level the density of states, per eV and atom and averaged over about 0.1 eV, is highest (0.61) at the lower end of that range. Within 1.5 eV of the Fermi level it is lowest (0.16) at +0.40 eV."]}, "run_times": {"this_property": ["Our DFT code, r²SCAN single point with density of states (5 atoms, 9×9×9 k-mesh, 17×17×17 k-mesh for the density of states): 51 s on 4 vCPUs (AMD EPYC)."]}}